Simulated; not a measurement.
{"formula": "Y2Co12P7", "space_group": "P-6", "property": "surface energy and work function", "of": {"face": "(0 0 0 1)", "terminations": ["YCo6P4, with YCo6P3 at 1.82 Å beneath it as cut", "YCo6P3, with YCo6P4 at 1.82 Å beneath it as cut"]}, "method": {"name": "r²SCAN on a slab", "program": "dft", "known_error": "In our r²SCAN tests on four faces of Fe and Ni, work functions were 0.25 to 1.0 eV too low, and Fe's mean surface energy matched measurement; other magnets' are untested."}, "notes": ["The slab was started in the crystal's magnetic order, and no other was tried at the face.", "The surface stress is rough: in our test on one face of a metal, it went from 0.8 to 1.9 N/m with the mesh and the thickness.", "The moments are sizes, for each element's outermost atoms, however deep those lie. Each is within a sphere whose radius is about 0.4 of its atom's shortest bond, so a change in that bond at the face changes the value by that alone.", "The slab's two sides differ, so its energy and stress are their means, and any pair of numbers is in the order of the terminations.", "The slab is bare and stoichiometric. A learned potential (PET-OMat) chose its cut and starting positions, from which r²SCAN relaxed it, with its middle held. A reconstruction may have been missed, and no other thickness was tried.", "The remaining notes are on the crystal's structure and ground state.", "r²SCAN can give a metal moments that are too large, or that the real one lacks, and can choose the wrong order."], "values": {"mean_surface_energy_J_per_m2": 2.11, "work_function_eV": [4.48, 4.24], "mean_tensile_surface_stress_averaged_over_directions_N_per_m": 2.1, "outer_atoms_move_out_from_slab_middle_A": [{"Y": 0.08, "Co": -0.08, "P": {"least": -0.15, "greatest": 0.23}}, {"Y": 0.03, "Co": {"least": -0.22, "greatest": 0.01}, "P": 0.05}], "moment_within_spheres_of_topmost_atoms_μB": [{"Co": {"least": 1.05, "greatest": 1.43}}, {"Co": 1.48}], "their_moment_within_spheres_in_the_crystal_μB": [{"Co": 0.71}, {"Co": {"least": 0.46, "greatest": 1.44}}]}, "structure": {"cell": {"a": 8.904, "c": 3.633}, "sites": [["Y", "1a", 0, 0, 0], ["Y", "1d", "1/3", "2/3", 0.5], ["Co", "3j", 0.0943, 0.393, 0], ["Co", "3j", 0.3933, 0.2144, 0], ["Co", "3k", 0.05, 0.7652, 0.5], ["Co", "3k", 0.5474, 0.1214, 0.5], ["P", "1e", "2/3", "1/3", 0], ["P", "3j", 0.0779, 0.6346, 0], ["P", "3k", 0.2632, 0.0421, 0.5]], "relaxed_in": "r²SCAN", "starting_structure": "a calculated one from the Materials Cloud three-dimensional crystals database, as copied in the data set Massive Atomic Diversity", "slab": {"atoms": 63, "thickness_A": 10.9, "surface_cell": {"a": 8.9, "b": 8.9, "gamma": 120.0}}}, "ground_state": {"method": "r²SCAN", "program": "dft", "energy_above_hull_meV_per_atom": 0, "magnetic_order": "ferromagnetic"}, "notes_on_the_results": {"notes": ["The cut breaks 21.8 Co–Co (2.56 to 2.76 Å), 21.8 Co–P (2.24 to 2.57 Å), 8.7 Y–Co (2.93 to 2.97 Å), 8.7 Y–P (2.81 to 2.84 Å) and 2.9 Y–Y (3.63 Å) bonds per nm², for the two new faces together."]}, "run_times": {"this_property": ["The learned potential PET-OMat, first guess at the structure, which DFT may not use (21 atoms): 8 s on 4 vCPUs (AMD EPYC).", "The learned potential PET-OMat, screening and relaxations of candidate slabs, 5 runs: from 43 s (at most 96 atoms, 1 face) to 2.5 min (at most 96 atoms, 8 faces) on 16 vCPUs, summing to 8.8 min.", "r²SCAN relaxation in a fixed cell, 4 runs (spin-polarised, cell with vacuum): from 3.7 min (42 atoms, 50 k-points, 6 steps) to 7.0 min (63 atoms, 30 k-points, 6 steps) on 16 vCPUs (AMD EPYC), summing to 21 min.", "r²SCAN single point, 7 runs (spin-polarised): from 59 s (21 atoms, 882 k-points) to 8.1 min (63 atoms, 60 k-points, cell with vacuum) on 16 vCPUs (AMD EPYC), summing to 29 min.", "Together these used 16 vCPU-hours.", "These runs were for 4 cuts of its faces together."]}}